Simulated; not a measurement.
{"formula": "Cs2CuNiCl6", "space_group": "I4/mmm", "property": "relaxed structure and formation energy", "method": {"name": "r²SCAN+U+rVV10 (U = 2.4 eV on Ni)", "program": "dft", "known_error": "On oxides and halides with a U in our tests, it missed measured formation enthalpies by 0.03 eV per atom and volumes by 2% on average. Its competing phases and elements may have used any of our builds. Put on one zero, their energies agreed within 0.13 meV per atom in nine of ten, but about one magnetic run in fifty ended in another state."}, "notes": ["A learned potential took the relaxation's first steps, and DFT finished it. No distortion of lower symmetry was looked for, except any that an order of spins or orbitals brings, so the crystal may be unstable against one.", "The hull is built from a list of measured and predicted phases of these elements, in the same method. Most of those were relaxed by a learned potential and then loosely by DFT, which in a few left the potential's cell as it was.", "The energies of the metals with a U, and of O₂, F₂ and Cl₂, each have a shift that is fitted to measured formation enthalpies.", "A label such as Cl1 counts that element's sites, in the structure's order.", "The formation energy is relative to bcc Cs, fcc Cu, Ni's fitted energy and Cl₂'s fitted energy.", "Our list of phases has no other structure of this formula, so none was compared.", "r²SCAN binds monovalent Cu in halides too weakly against divalent Cu and the metal, by 0.3 to 0.5 eV for each Cu atom in our tests against measurement. So it makes the real CuCl, CuBr and CuI unstable, and halides with less Cu too stable.", "Its gap is called direct or indirect in the zone of the magnetic cell, which is twice as large as the crystal's primitive cell and folds its bands.", "r²SCAN+U+rVV10 can choose the wrong magnetic order, or give one to a crystal that really has none."], "caution": "Some of these results are doubtful; see the notes after them.", "structure": {"cell": {"a": 6.86, "c": 10.491}, "sites": [["Cs", "4d", 0, 0.5, 0.25], ["Cu", "2a", 0, 0, 0], ["Ni", "2b", 0, 0, 0.5], ["Cl", "4e", 0, 0, 0.2825], ["Cl", "8h", 0.2379, 0.2379, 0]], "relaxed_in": "r²SCAN+U+rVV10 (U = 2.4 eV on Ni)", "before_relaxation": {"source": "a calculated one from the Alexandria database", "space_group": "I4/mmm", "cell": {"a": 7.264, "c": 10.172}, "sites": [["Cs", "4d", 0, 0.5, 0.25], ["Cu", "2a", 0, 0, 0], ["Ni", "2b", 0, 0, 0.5], ["Cl", "4e", 0, 0, 0.2144], ["Cl", "8h", 0.2811, 0.2811, 0]]}}, "values": {"formation_energy_eV_per_atom": -1.464, "energy_above_hull_meV_per_atom": 48, "band_gap_eV": 1.07, "gap_is_direct": true, "least_direct_gap_eV": 1.07, "density_g_per_cm3": 4.04, "volume_Å3_per_atom": 24.69, "magnetic_order": "antiferromagnetic", "kind_of_order_is_decided_in_this_method": false, "net_moment_μB_per_formula_unit": 0.0, "dimensions_of_bonding": 3, "is_polar": false, "nearest_neighbours_Å": {"Ni–Cl": 2.28, "Cu–Cl": 2.31, "Cs–Cl": 3.45}, "neighbours": {"Cs": "12 Cl (4 at 3.45 and 8 at 3.57 Å) [CsCl₁₂ cuboctahedron]", "Cu": "6 Cl (4 at 2.31 and 2 at 2.96 Å)", "Ni": "6 Cl (2 at 2.28 and 4 at 2.54 Å) [NiCl₆ octahedron, uneven bonds]", "Cl1": "1 Ni at 2.28 Å, 1 Cu at 2.96 Å (Ni–Cl–Cu 180°) and 4 Cs at 3.45 Å", "Cl2": "1 Cu at 2.31 Å, 1 Ni at 2.54 Å (Cu–Cl–Ni 180°) and 4 Cs at 3.57 Å"}, "lowest_mixture_of_other_formulas": [{"formula": "CsCuCl3", "space_group": "P6_122", "share_of_atoms": 0.5, "formation_energy_eV_per_atom": -1.411, "structure_is_from": "the Materials Project"}, {"formula": "CsNiCl3", "space_group": "P6_3/mmc", "share_of_atoms": 0.5, "formation_energy_eV_per_atom": -1.611, "structure_is_from": "the Materials Project"}], "energy_above_that_mixture_meV_per_atom": 48}, "notes_on_the_results": {"notes": ["The lowest orders lie so close that the rougher and the final runs rank them differently, so the kind of order isn't decided.", "The crystal's relaxation moved far from the starting structure.", "Through its 6 Cl, Cu shares corners with 6 Ni. Through its 6 Cl, Ni shares corners with 6 Cu. That count leaves out Cs.", "Against the structure on which the magnetic orders were first compared, the lowest one's relaxation strains the crystal by up to 5.4% and shifts atoms by up to 0.22 Å.", "Occupations of the d shells' natural orbitals, out of 1 for each spin, with U = 2.4 eV on Ni: Ni, majority 1.00 × 3, 0.99, 0.98 and minority 1.00 × 3, 0.22, 0.13.", "The crystal has moments on Cu, which has no U, and in our tests on such compounds the gap in r²SCAN+U+rVV10 was typically a third of HSE06's."]}, "run_times": {"relaxation_and_ground_state": ["The learned potential PET-OMat, first guess at the structure, which DFT may not use (10 atoms): 9 s on 4 vCPUs (AMD EPYC).", "r²SCAN+U+rVV10 single point (10 atoms, 75 k-points, spin-polarised): 64 s on 4 vCPUs (Intel Xeon).", "r²SCAN+U+rVV10 single point (20 atoms, 48 k-points, spin-polarised, light settings): 31 s on 16 vCPUs (Intel Xeon).", "r²SCAN+U+rVV10 search for the lowest filling of the orbitals (10 atoms, 2×2×2 k-mesh, spin-polarised, light settings): 69 s on 4 vCPUs (Intel Xeon).", "r²SCAN+U+rVV10 single point, 11 runs: from 8 s (10 atoms, 75 k-points, light settings) to 29 s (20 atoms, 36 k-points, spin-polarised, light settings) on 4 vCPUs (Intel Xeon), summing to 3.5 min.", "r²SCAN+U+rVV10 single point, 6 runs (spin-polarised): from 9 s (20 atoms, 48 k-points, light settings) to 44 s (40 atoms, 32 k-points, light settings) on 16 vCPUs (Intel Xeon), summing to 2.0 min.", "r²SCAN+U+rVV10 relaxation, 5 runs (spin-polarised): from 17 s (20 atoms, 36 k-points, 3 steps) to 82 s (20 atoms, 192 k-points, 2 steps) on 16 vCPUs (Intel Xeon), summing to 3.4 min.", "r²SCAN+U+rVV10 single point with band energies, 2 runs (20 atoms, 192 k-points, spin-polarised): 41 s (bands at 44 k-points) and 48 s (bands at 17 k-points) on 16 vCPUs (Intel Xeon).", "Together these used 2.4 vCPU-hours."]}}